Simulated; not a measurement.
{"formula": "Sr2Rh5B4", "space_group": "Fmmm", "property": "Raman spectrum", "method": {"name": "harmonic modes at Γ, from force constants by perturbation theory in r²SCAN", "program": "The DFT code, with our own scripts for the modes and their symmetries", "known_error": "In our tests on 8 metals, half of 23 measured Raman lines were met within 2.1%, but three were 13 to 15% off."}, "notes": ["Only a few kinds of bond are examined in naming a mode's motion, so it may also stretch others.", "The lines' areas aren't calculated.", "The k-points can move a metal's low modes far: in our tests a denser mesh raised one by half in one metal, and made a large imaginary one real in another."], "caution": "Some of these results are doubtful; see the notes after them.", "structure": {"cell": {"a": 5.54, "b": 10.062, "c": 11.257}, "sites": [["Sr", "8i", 0, 0, 0.3562], ["Rh", "4a", 0, 0, 0], ["Rh", "8e", 0.25, 0.25, 0], ["Rh", "8f", 0.25, 0.25, 0.25], ["B", "16m", 0, 0.1649, 0.1281]], "relaxed_in": "r²SCAN", "starting_structure": "a calculated one from the Materials Project"}, "values": {"lines_allowed_by_symmetry": 12, "strongest_line_cm-1": null, "strongest_line_percent_of_area": null, "strongest_line_efficiency_1e-9_per_cm_per_sr": null, "total_efficiency_1e-9_per_cm_per_sr": null, "lines": [{"frequency_cm-1": 123, "symmetry": "B2g", "kinetic_energy_and_motion": "Sr 88%"}, {"frequency_cm-1": 136, "symmetry": "B3g", "kinetic_energy_and_motion": "Sr 98%"}, {"frequency_cm-1": 166, "symmetry": "Ag", "kinetic_energy_and_motion": "Sr 100%"}, {"frequency_cm-1": 179, "symmetry": "B2g", "kinetic_energy_and_motion": "Rh 86%"}, {"frequency_cm-1": 217, "symmetry": "B1g", "kinetic_energy_and_motion": "Rh 99%"}, {"frequency_cm-1": 257, "symmetry": "B3g", "kinetic_energy_and_motion": "Rh 91%"}, {"frequency_cm-1": 396, "symmetry": "B3g", "kinetic_energy_and_motion": "B 95%; stretches Rh–B"}, {"frequency_cm-1": 449, "symmetry": "B2g", "kinetic_energy_and_motion": "B 98%; stretches Rh–B"}, {"frequency_cm-1": 458, "symmetry": "Ag", "kinetic_energy_and_motion": "B 100%; stretches Rh–B"}, {"frequency_cm-1": 528, "symmetry": "B1g", "kinetic_energy_and_motion": "B 99%; stretches Rh–B"}, {"frequency_cm-1": 564, "symmetry": "B3g", "kinetic_energy_and_motion": "B 98%; stretches Rh–B"}, {"frequency_cm-1": 665, "symmetry": "Ag", "kinetic_energy_and_motion": "B 100%; stretches Rh–B"}], "optical_modes_by_where_symmetry_allows_them": {"Raman": "3Ag + 2B1g + 3B2g + 4B3g", "infrared": "5B1u + 6B2u + 5B3u", "neither Raman nor infrared": "2Au"}}, "ground_state": {"method": "r²SCAN", "program": "dft", "energy_above_hull_meV_per_atom": 1, "magnetic_order": "none"}, "notes_on_the_results": {"notes": ["In r²SCAN the crystal has no gap, so any laser would be in resonance.", "A separate calculation of its harmonic spectrum, by frozen waves, found no imaginary mode at its own wavevectors."]}, "run_times": {"this_property": ["r²SCAN DFPT Γ-point phonons with their ground state (11 atoms, 640 k-points): 24 min on 16 vCPUs (AMD EPYC)."]}}